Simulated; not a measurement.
{"formula": "CsTlF3", "space_group": "Fm-3m", "property": "Bader charges", "method": {"name": "r²SCAN, with Bader's analysis of the density", "program": "our DFT code", "known_error": "In our tests on over 100 crystals, our DFT code's and VASP's mean charges of an element differed by 0.01 e in the median, and by about 0.3 e at most, in perchlorates, where our DFT code's match a calculation with all the electrons."}, "notes": ["Sites are numbered by element in the order of the structure's list, and are given only where an element's atoms differ by 0.05 e or more.", "A Bader charge is not an oxidation state: in a salt it's usually smaller, and in an alloy it also counts how the atoms share the space.", "Our own script averages the atoms' charges, and gives any maximum of the density on a bond between two like atoms of a non-metal or metalloid to those atoms.", "The values leave out spin–orbit coupling.", "The remaining notes are on the crystal's structure and ground state.", "The gap of a halide in r²SCAN is typically 25 to 35% too narrow, by our tests."], "structure": {"cell": {"a": 9.574}, "sites": [["Cs", "8c", 0.25, 0.25, 0.25], ["Tl", "4a", 0, 0, 0], ["Tl", "4b", 0.5, 0.5, 0.5], ["F", "24e", 0.2269, 0, 0]], "relaxed_in": "r²SCAN", "starting_structure": "a calculated one from the Materials Project"}, "values": {"mean_charges_e": {"Cs": 0.92, "Tl": 1.39, "F": -0.77}, "charges_of_unlike_sites_e": {"Tl1": 1.88, "Tl2": 0.91}, "mean_basin_volumes_Å3": {"Cs": 37.7, "Tl": 20.7, "F": 17.1}}, "ground_state": {"method": "r²SCAN", "program": "our DFT code", "energy_above_hull_meV_per_atom": 0, "magnetic_order": "none"}, "run_times": {"this_property": ["Our DFT code, r²SCAN single point with Bader charges (10 atoms, 6×6×6 k-mesh): 9 s on 4 vCPUs (AMD EPYC)."]}}